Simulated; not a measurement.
{"formula": "BiGaO3", "space_group": "Pcca", "property": "electric field gradients and quadrupole couplings", "method": {"name": "r²SCAN", "program": "dft", "known_error": "In our tests on 74 crystals, 83 quadrupole couplings of various elements lay typically 10% from the measured ones, and within 25% four times in five, though small ones can be far off."}, "notes": ["The gradients are for atoms at rest. Vzz is the tensor's principal value of largest size. A coupling is the size of eQVzz/h, for the isotope's tabulated quadrupole moment Q (Stone, IAEA, INDC(NDS)-0833, 2021, and for Bi arXiv:2503.19488). A site's number counts its element's sites in the structure's order. The gradients are calculated with harder PAW data than usual, which can change the gradients at elements other than Bi by about a tenth.", "Spin–orbit coupling is left out, which can move the gradients at and beside Bi. In our tests it moved some heavy elements' by next to nothing, and Bi's in Bi₂Se₃ by over half.", "The remaining notes are on the crystal's structure and ground state.", "The measured crystal that matches it was made under high pressure, and may be only metastable at normal pressure.", "With spin–orbit coupling a gap in r²SCAN is usually too narrow, so it needn't be nearer the real one than the gap without."], "caution": "The crystal's structure or ground state is in some doubt; see the notes after the results.", "structure": {"cell": {"a": 5.432, "b": 5.141, "c": 9.967}, "sites": [["Bi", "4d", 0.25, 0, 0.1106], ["Ga", "4e", 0.25, 0.5, 0.3574], ["O", "4c", 0, 0.3625, 0.25], ["O", "8f", 0.0972, 0.2311, 0.9479]], "relaxed_in": "r²SCAN", "starting_structure": "a measured one from the Crystallography Open Database"}, "values": {"sites": {"Bi": {"Vzz_1e21_V_per_m2": -45.2, "asymmetry": 0.1, "Vzz_axis": "along c", "isotope": "209Bi", "quadrupole_coupling_size_MHz": 461, "highest_NQR_line_MHz": 76.8}, "Ga": {"Vzz_1e21_V_per_m2": -3.87, "asymmetry": 0.4, "isotope": "69Ga", "quadrupole_coupling_size_MHz": 16.0, "highest_NQR_line_MHz": 8.2}, "O1": {"Vzz_1e21_V_per_m2": 7.57, "asymmetry": 0.45, "isotope": "17O", "quadrupole_coupling_size_MHz": 4.69, "highest_NQR_line_MHz": 1.36}, "O2": {"Vzz_1e21_V_per_m2": -8.14, "asymmetry": 0.6, "isotope": "17O", "quadrupole_coupling_size_MHz": 5.04, "highest_NQR_line_MHz": 1.42}}}, "ground_state": {"method": "r²SCAN", "program": "dft", "energy_above_hull_meV_per_atom": 16, "magnetic_order": "none"}, "notes_on_the_results": {"notes": ["By Löwdin's projections, Bi's p orbital along the axis of Vzz holds 0.64 electrons, and the two across it 0.50 each on average. These counts move charge from anions to cations, so they compare only between sites with like neighbours, and to about 0.03 electron. So small an imbalance says little about the gradient.", "The remaining notes are on the crystal's structure and ground state.", "Only estimates put some other structures of this formula higher, so one may still be lower. They rest partly on a stored DFT result in the DFT code's r²SCAN+rVV10, shifted by a fit to the scale of the DFT code's r²SCAN, and partly on a structure that a learned potential relaxed, and DFT didn't.", "Without spin–orbit coupling, a wide gap in r²SCAN of an oxide of Bi is typically within about 10% of the measured edge of absorption."]}, "run_times": {"this_property": ["r²SCAN single point with electric field gradients (20 atoms, 144 k-points, 800 eV cutoff): 41 s on 4 vCPUs (AMD EPYC).", "r²SCAN single point (20 atoms, 144 k-points): 23 s on 4 vCPUs (AMD EPYC).", "Together these used 4.3 vCPU-minutes."]}}